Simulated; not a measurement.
{"series": "desorption of a group V dimer, as the crystal changes (reaction: 2 As (top layer) → As₂(g) + a dimer vacancy; face: (001)-β2(2×4); cover of the other sites: none; at the two atoms of one dimer (bare As and bare As))", "what_changes": "the crystal", "about": "These values are gathered from the members' own records, and the series may have further members that aren't given here. A pair of members is compared in the methods that have both. The methods disagree on it if two put it in opposite orders, each by more than any stated margin, and it's otherwise too close to tell if one is within that margin. Signs are counted likewise. A percentage is null where the mean size is within the margin. Agreement between methods doesn't show that they're right.", "quantities": [{"quantity": "the largest rise on the whole way from the reactants to the products, any desorption included, in eV", "methods_and_checks": ["Plane-wave PAW DFT on slabs in the DFT code, with no zero-point terms. A learned potential proposed the structures, r²SCAN+rVV10 converged them, and any other method is a single point on those. This sort of step hasn't been checked against measurements. Where 17 of our saddles' energies from the gas were set against experiments, mostly for small molecules on silicon and metals, r²SCAN+rVV10 was off by 0.38 eV on average (70% of their mean size), and too low in 16. On the same structures the error was 0.30 eV (55%) in rev-vdW-DF2, 0.28 eV (51%) in RPBE. RPBE has no dispersion term, so can put a state that dispersion binds, as it does a large adsorbed molecule, far too high. The methods' agreement is therefore also counted without it."], "members": [{"member": "AlAs", "note": "No path was found."}, {"member": "GaAs", "note": "No saddle was found. Its own record lists a doubt.", "r²SCAN+rVV10": 3.56, "HSE06-D3(BJ)": 3.94, "rev-vdW-DF2": 3.03, "RPBE": 2.42, "ωB97M-V": 3.5}, {"member": "InAs", "note": "No saddle was found. Its own record lists a doubt.", "r²SCAN+rVV10": 2.94, "HSE06-D3(BJ)": 3.29, "rev-vdW-DF2": 2.48, "RPBE": 1.95}, {"member": "In₀.₅Ga₀.₅As", "note": "No path was found."}], "agreement": {"margin": 0.03, "all methods but RPBE": {"on_each_member's_sign": {"agree": 2, "disagree": 0}, "on_each_pair's_order": {"agree": 1, "disagree": 0}}, "all methods": {"on_each_member's_sign": {"agree": 2, "disagree": 0}, "on_each_pair's_order": {"agree": 1, "disagree": 0}}, "HSE06-D3(BJ) against r²SCAN+rVV10": {"on_each_member's_sign": {"agree": 2, "disagree": 0}, "on_each_pair's_order": {"agree": 1, "disagree": 0}, "mean_difference": 0.365, "mean_absolute_difference_as_percent_of_the_mean_size": 11.2, "mean_absolute_difference_in_changes_between_members_as_percent_of_their_mean_size": 4.8}, "rev-vdW-DF2 against r²SCAN+rVV10": {"on_each_member's_sign": {"agree": 2, "disagree": 0}, "on_each_pair's_order": {"agree": 1, "disagree": 0}, "mean_difference": -0.495, "mean_absolute_difference_as_percent_of_the_mean_size": 15.2, "mean_absolute_difference_in_changes_between_members_as_percent_of_their_mean_size": 11.3}, "RPBE against r²SCAN+rVV10": {"on_each_member's_sign": {"agree": 2, "disagree": 0}, "on_each_pair's_order": {"agree": 1, "disagree": 0}, "mean_difference": -1.06, "mean_absolute_difference_as_percent_of_the_mean_size": 32.8, "mean_absolute_difference_in_changes_between_members_as_percent_of_their_mean_size": 24.2}}}, {"quantity": "the reaction energy, in eV", "methods_and_checks": ["Plane-wave PAW DFT on slabs in the DFT code, with no zero-point terms. A learned potential proposed the structures, r²SCAN+rVV10 converged them, and any other method is a single point on those. This sort of step hasn't been checked against measurements. Where 17 of our saddles' energies from the gas were set against experiments, mostly for small molecules on silicon and metals, r²SCAN+rVV10 was off by 0.38 eV on average (70% of their mean size), and too low in 16. On the same structures the error was 0.30 eV (55%) in rev-vdW-DF2, 0.28 eV (51%) in RPBE. RPBE has no dispersion term, so can put a state that dispersion binds, as it does a large adsorbed molecule, far too high. The methods' agreement is therefore also counted without it."], "members": [{"member": "AlAs", "note": "Its own record lists a doubt.", "r²SCAN+rVV10": 4.27, "HSE06-D3(BJ)": 4.58, "rev-vdW-DF2": 3.74, "RPBE": 3.13, "ωB97M-V": 4.26}, {"member": "GaAs", "note": "Its own record lists a doubt.", "r²SCAN+rVV10": 3.56, "HSE06-D3(BJ)": 3.94, "rev-vdW-DF2": 3.03, "RPBE": 2.42, "ωB97M-V": 3.5}, {"member": "InAs", "note": "Its own record lists a doubt.", "r²SCAN+rVV10": 2.94, "HSE06-D3(BJ)": 3.29, "rev-vdW-DF2": 2.48, "RPBE": 1.95}, {"member": "In₀.₅Ga₀.₅As", "note": "Its own record lists a doubt.", "r²SCAN+rVV10": 3.32, "HSE06-D3(BJ)": 3.68, "rev-vdW-DF2": 2.81, "RPBE": 2.25}], "agreement": {"margin": 0.03, "all methods but RPBE": {"on_each_member's_sign": {"agree": 4, "disagree": 0}, "on_each_pair's_order": {"agree": 6, "disagree": 0}}, "all methods": {"on_each_member's_sign": {"agree": 4, "disagree": 0}, "on_each_pair's_order": {"agree": 6, "disagree": 0}}, "HSE06-D3(BJ) against r²SCAN+rVV10": {"on_each_member's_sign": {"agree": 4, "disagree": 0}, "on_each_pair's_order": {"agree": 6, "disagree": 0}, "mean_difference": 0.35, "mean_absolute_difference_as_percent_of_the_mean_size": 9.9, "mean_absolute_difference_in_changes_between_members_as_percent_of_their_mean_size": 5.2}, "rev-vdW-DF2 against r²SCAN+rVV10": {"on_each_member's_sign": {"agree": 4, "disagree": 0}, "on_each_pair's_order": {"agree": 6, "disagree": 0}, "mean_difference": -0.507, "mean_absolute_difference_as_percent_of_the_mean_size": 14.4, "mean_absolute_difference_in_changes_between_members_as_percent_of_their_mean_size": 5.4}, "ωB97M-V against r²SCAN+rVV10": {"on_each_member's_sign": {"agree": 2, "disagree": 0}, "on_each_pair's_order": {"agree": 1, "disagree": 0}, "mean_difference": -0.035, "mean_absolute_difference_as_percent_of_the_mean_size": 0.9, "mean_absolute_difference_in_changes_between_members_as_percent_of_their_mean_size": 7.0}, "RPBE against r²SCAN+rVV10": {"on_each_member's_sign": {"agree": 4, "disagree": 0}, "on_each_pair's_order": {"agree": 6, "disagree": 0}, "mean_difference": -1.08, "mean_absolute_difference_as_percent_of_the_mean_size": 30.8, "mean_absolute_difference_in_changes_between_members_as_percent_of_their_mean_size": 12.3}}}]}